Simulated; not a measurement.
{"formula": "Ba2MgB2S6", "space_group": "C2/m", "property": "Seebeck coefficient against doping and temperature", "of": {"carriers": "holes"}, "method": {"name": "Boltzmann equation at a constant relaxation time, on HSE06's bands with spin–orbit coupling, as our own script fitted them to its levels and r²SCAN's", "program": "The DFT code and BoltzTraP2 26.3.1", "known_error": "In our only tests with gaps over 1 eV in r²SCAN, on three oxides and TiCoSb, whose gaps reach 2.2 eV, it fell short of all 14 measured coefficients, typically by a third."}, "notes": ["BoltzTraP2 interpolated the bands from 339 k-points that symmetry leaves distinct, and misses further points near the edges by about 1 meV.", "Each mass is that of one parabolic band with as many holes and the same conductivity or Seebeck coefficient.", "While one sign of carrier conducts, the coefficient depends on how the relaxation time changes with energy, and not on its length. The second set of values has scattering in proportion to the density of states, which in doped crystals missed measurements by more, nearly always falling short, and sometimes had the wrong sign.", "The highest power factor is sought among the dopings of 10¹⁷ to 10²¹ per cm³ that give the coefficient the carriers' own sign, and leave the Fermi level within 0.5 eV of the gap.", "Doping only moves the Fermi level in the static crystal's bands, which is crude at 10²¹ per cm³. Phonon drag and polarons are left out, and whether the crystal can be so doped or so heated isn't calculated.", "The remaining notes are on the crystal's structure and ground state.", "The gap in r²SCAN is typically 20 to 30% too narrow, by our tests."], "caution": "Some of these results are doubtful; see the notes after them.", "structure": {"cell": {"a": 11.452, "b": 6.45, "c": 7.671, "beta": 118.28}, "sites": [["Ba", "4i", 0.2078, 0, 0.7048], ["Mg", "2a", 0, 0, 0], ["B", "4i", 0.4462, 0, 0.2342], ["S", "4i", 0.272, 0, 0.1652], ["S", "8j", 0.0383, 0.2572, 0.2775]], "relaxed_in": "r²SCAN", "starting_structure": "a calculated one from the Alexandria database"}, "values": {"net_doping_per_cm3": [1e+18, 1e+19, 1e+20, 1e+21], "seebeck_coefficient_microvolt_per_K": {"300 K": [577, 379, 184, 44], "600 K": [652, 454, 257, 83], "900 K": [696, 497, 300, 116]}, "seebeck_coefficient_with_scattering_by_density_of_states_microvolt_per_K": {"300 K": [558, 361, 165, 31], "600 K": [622, 424, 227, 54], "900 K": [659, 461, 263, 75]}, "seebeck_coefficient_by_axis_microvolt_per_K": {"best conducting": {"300 K": [574, 376, 180, 42], "600 K": [646, 447, 251, 82], "900 K": [692, 493, 297, 118]}, "second": {"300 K": [582, 384, 194, 47], "600 K": [663, 465, 269, 84], "900 K": [702, 503, 305, 112]}, "third": {"300 K": [592, 394, 200, 54], "600 K": [672, 474, 278, 107], "900 K": [726, 528, 332, 154]}}, "conductivity_over_relaxation_time_1e18_per_ohm_m_s": {"300 K": [0.034, 0.34, 3.4, 32], "600 K": [0.033, 0.33, 3.3, 30], "900 K": [0.031, 0.31, 3.1, 28]}, "conductivity_over_relaxation_time_by_axis_1e18_per_ohm_m_s": {"best conducting": {"300 K": [0.07, 0.7, 6.9, 58], "600 K": [0.065, 0.65, 6.4, 56], "900 K": [0.06, 0.6, 5.9, 52]}, "second": {"300 K": [0.032, 0.32, 3.2, 37], "600 K": [0.033, 0.33, 3.4, 34], "900 K": [0.033, 0.33, 3.3, 31]}, "third": {"300 K": [0.00093, 0.0093, 0.094, 1.1], "600 K": [0.001, 0.01, 0.1, 1.2], "900 K": [0.0011, 0.011, 0.11, 1.2]}}, "fermi_level_below_the_valence_band_top_eV": {"300 K": [-0.12, -0.06, 0.01, 0.19], "600 K": [-0.28, -0.16, -0.03, 0.18], "900 K": [-0.46, -0.28, -0.09, 0.16]}, "conductivity_mass_in_electron_masses": {"300 K": [0.82, 0.82, 0.83, 0.88], "600 K": [0.85, 0.85, 0.86, 0.93], "900 K": [0.9, 0.9, 0.91, 1.0]}, "seebeck_mass_in_electron_masses": {"300 K": [1.9, 1.9, 1.8, 1.5], "600 K": [1.7, 1.7, 1.7, 1.5], "900 K": [1.6, 1.6, 1.6, 1.4]}, "highest_power_factor_over_relaxation_time_1e10_W_per_m_K2_s": {"300 K": 12, "600 K": 28, "900 K": 42}, "doping_at_that_power_factor_per_cm3": {"300 K": 2e+20, "600 K": 4e+20, "900 K": 5e+20}, "seebeck_coefficient_at_that_power_factor_microvolt_per_K": {"300 K": 151, "600 K": 156, "900 K": 165}, "gap_of_these_bands_eV": 2.73}, "ground_state": {"method": "r²SCAN", "program": "dft", "energy_above_hull_meV_per_atom": 38, "magnetic_order": "none"}, "notes_on_the_results": {"notes": ["The bands are r²SCAN's, corrected by a fit to HSE06's own levels at 46 k-points. Near the edges the fit misses a point that is left out of it by about 1 meV, on average.", "The bands have a gap of 2.73 eV, against a gap of 2.15 eV in r²SCAN with spin–orbit coupling.", "Within 0.3 eV of their top, the valence bands have maxima at the zone-boundary point k = (0, 0, 0.5) (one valley) and at the zone-boundary point k = (0, 0, 0.5) (one valley, 0.08 eV lower). Here k is in the reciprocal axes of the conventional cell. Valleys with a barrier of under 15 meV between them count as one.", "The values without an axis are for grains of all orientations side by side. In so low a symmetry the axes are the conductivity's principal ones, which are found anew at each doping and temperature. It can conduct under 5% as well along the third as it does at best, so the coefficient there is of little use."]}, "run_times": {"this_property": ["r²SCAN+SOC single point with band energies, 5 runs (11 atoms, 36 k-points): from 8 s (bands at 10 k-points) to 78 s (bands at 169 k-points) on 16 vCPUs, summing to 2.7 min.", "Gaussian-process model of a hybrid's correction to the bands, 3 runs: 1 to 2 s each on 4 vCPUs (AMD EPYC), summing to 5 s.", "HSE06+SOC single point with band energies, 2 runs (11 atoms, 3×3×3 k-mesh, light settings): 51 s (bands at 16 k-points) and 2.1 min (bands at 20 k-points) on 16 vCPUs.", "BoltzTraP2, band interpolation and Boltzmann transport (11 atoms, 9 bands, 339 irreducible k-points): 7 s on 4 vCPUs (AMD EPYC).", "BoltzTraP2, band interpolation and search for valleys (11 atoms, 9 bands, 339 irreducible k-points): 4 s on 4 vCPUs (AMD EPYC).", "Together these used 90 vCPU-minutes."]}}